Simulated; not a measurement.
{"formula": "BaPt2Cu", "space_group": "R-3m", "property": "relaxed structure and formation energy", "method": {"name": "r²SCAN", "program": "our DFT code", "known_error": "On alloys and other crystals with few anions or none in our tests, it missed measured formation enthalpies by 0.05 eV per atom and volumes by 1.5% on average. Its competing phases and elements may have used any of our builds. Put on one zero, their energies agreed within 0.13 meV per atom in nine of ten, but about one magnetic run in fifty ended in another state."}, "notes": ["A learned potential took the relaxation's first steps, and DFT finished it. No distortion of lower symmetry was looked for, except any that an order of spins or orbitals brings, so the crystal may be unstable against one.", "The values with spin–orbit coupling rest on a further run, with no atom moved. All the others leave it out. In our tests on six compounds, our DFT code and VASP differed by 0.01 eV per atom on average in the coupling's effect on the formation energy.", "The hull is built from a list of measured and predicted phases of these elements, in the same method. Most of those were relaxed by a learned potential and then loosely by DFT, which in a few left the potential's cell as it was.", "In our tests the cohesive energies of 22 transition metals missed by 0.4 eV per atom on average, and a compound carries its elements' errors in proportion.", "The states at the Fermi level are averaged over about 0.1 eV.", "The formation energy is relative to bcc Ba, fcc Pt and fcc Cu.", "Our list of phases has no other structure of this formula, so none was compared."], "values": {"formation_energy_eV_per_atom": -0.556, "energy_above_hull_meV_per_atom": 102, "cohesive_energy_eV_per_atom": 4.88, "band_gap_eV": 0.0, "states_at_fermi_level_per_eV_per_atom": 0.53, "unenhanced_sommerfeld_coefficient_mJ_per_K2_per_mol_of_atoms": 1.25, "density_g_per_cm3": 10.39, "volume_Å3_per_atom": 23.62, "magnetic_order": "none", "formation_energy_with_spin_orbit_eV_per_atom": -0.531, "band_gap_with_spin_orbit_eV": 0.0, "states_at_fermi_level_with_spin_orbit_per_eV_per_atom": 0.55, "dimensions_of_bonding": 3, "is_polar": false, "nearest_neighbours_Å": {"Pt–Cu": 2.6, "Ba–Pt": 3.0}, "neighbours": {"Ba": "8 Pt (2 at 3.00 and 6 at 3.56 Å, the nearest two 180° apart) and 6 Cu at 3.75 Å", "Pt": "3 Cu at 2.60 Å, 3 Pt at 2.64 Å and 4 Ba (1 at 3.00 and 3 at 3.56 Å)", "Cu": "6 Pt at 2.60 Å and 6 Ba at 3.75 Å [distorted icosahedron]"}, "lowest_mixture_of_other_formulas": [{"formula": "BaPt3Cu2", "space_group": "P6/mmm", "share_of_atoms": 0.5, "formation_energy_eV_per_atom": -0.564, "structure_is_from": "Alexandria"}, {"formula": "Ba2Pt3", "space_group": "Cmce", "share_of_atoms": 0.417, "formation_energy_eV_per_atom": -0.903, "structure_is_from": "OQMD"}, {"formula": "Cu", "share_of_atoms": 0.083}], "energy_above_that_mixture_meV_per_atom": 102}, "structure": {"cell": {"a": 4.474, "c": 16.349}, "sites": [["Ba", "3a", 0, 0, 0], ["Pt", "6c", 0, 0, 0.1835], ["Cu", "3b", 0, 0, 0.5]], "relaxed_in": "r²SCAN", "before_relaxation": {"source": "a calculated one from the Alexandria database", "space_group": "R-3m", "cell": {"a": 4.518, "c": 16.551}, "sites": [["Ba", "3a", 0, 0, 0], ["Pt", "6c", 0, 0, 0.1845], ["Cu", "3b", 0, 0, 0.5]]}}, "notes_on_the_results": {"notes": ["No lower state came from starting with parallel spins."]}, "run_times": {"relaxation_and_ground_state": ["The learned potential PET-MAD, first guess at the structure, which DFT may not use (4 atoms): 12 s on 4 vCPUs (Intel Xeon).", "Our DFT code, r²SCAN single point, 4 runs (4 atoms): from 6 s (320 k-points, light settings) to 13 s (320 k-points, spin-polarised, light settings) on 4 vCPUs (Intel Xeon), summing to 35 s.", "Our DFT code, r²SCAN relaxation (4 atoms, 500 k-points, 6 steps): 19 s on 4 vCPUs (Intel Xeon).", "Our DFT code, r²SCAN relaxation (4 atoms, 2,560 k-points, 6 steps): 20 s on 16 vCPUs (Intel Xeon).", "Our DFT code, r²SCAN single point with band energies (4 atoms, 675 k-points, bands at 264 k-points): 27 s on 4 vCPUs (Intel Xeon).", "Our DFT code, r²SCAN single point with density of states (4 atoms, 1,600 k-points): 22 s on 4 vCPUs (Intel Xeon).", "Our DFT code, r²SCAN+SOC single point with density of states (4 atoms, 1,600 k-points): 23 s on 16 vCPUs (Intel Xeon).", "Together these used 19 vCPU-minutes."]}}